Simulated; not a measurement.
{"formula": "Y2MgF8", "space_group": "C2/m", "property": "spin–orbit splittings at the band edges", "method": {"name": "r²SCAN with spin–orbit coupling", "program": "dft", "known_error": "In our tests on 11 semiconductors with no atom heavier than tellurium, r²SCAN's split-off energies were typically 5% under the measured ones (in Carrier and Wei, arXiv:cond-mat/0403409), while its gaps are usually too narrow, and its spin splittings have had only one test against measurement (Sakano et al., arXiv:1205.3005)."}, "notes": ["The bands, and so the gap, were made self-consistent with spin–orbit coupling, with no atom moved.", "The crystal has an inversion, which with time reversal keeps every level twofold, so no band's spins are split.", "Coordinates of k are in the reciprocal axes of the conventional cell.", "The remaining notes are on the crystal's structure and ground state.", "The gap of a halide in r²SCAN is typically 25 to 35% too narrow, by our tests."], "caution": "The crystal's structure or ground state is in some doubt; see the notes after the results.", "structure": {"cell": {"a": 9.401, "b": 7.015, "c": 4.549, "beta": 108.85}, "sites": [["Y", "4i", 0.3238, 0, 0.6205], ["Mg", "2a", 0, 0, 0], ["F", "4i", 0.1328, 0, 0.7631], ["F", "4i", 0.4191, 0, 0.2003], ["F", "8j", 0.1432, 0.1909, 0.2663]], "relaxed_in": "r²SCAN", "starting_structure": "a calculated one from the Alexandria database"}, "values": {"r²SCAN_gap_without_the_coupling_eV": 8.19, "r²SCAN_gap_with_the_coupling_eV": 8.19, "valence_top_at": "near k = (0, 0.5, 0)", "conduction_bottom_at": "Γ", "valence_spin_splitting_meV": 0, "valence_spin_splitting_coefficient_α_eV_Å": 0, "conduction_spin_splitting_meV": 0, "conduction_spin_splitting_coefficient_α_eV_Å": 0}, "ground_state": {"method": "r²SCAN", "program": "dft", "energy_above_hull_meV_per_atom": 41, "magnetic_order": "none"}, "notes_on_the_results": {"notes": ["Without the coupling, neither edge is a threefold level that lies clear of the other bands, so no split-off energy is given.", "The remaining notes are on the crystal's structure and ground state.", "Learned potentials relaxed some other structures of this formula and put them higher, and DFT didn't calculate them, so one may still be lower."]}, "run_times": {"this_property": ["r²SCAN+SOC single point with band energies (11 atoms, 75 k-points, with a search for the band edges over many further k-points): 9 s on 16 vCPUs (AMD EPYC)."]}}